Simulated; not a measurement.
{"formula": "K3SmDy2S6", "space_group": "C2/m", "property": "band gap", "method": {"name": "HSE06, without phonons or spin–orbit coupling", "program": "our DFT code", "known_error": "In our tests on six semiconductors with 4f electrons in the core, HSE06's gap was narrower than the measured one, mostly an edge of absorption, by 0.35 eV on average and by up to 0.6."}, "notes": ["HSE06's band edges were sought on its k-mesh, at points where the ground state's bands lie at or near their edges, and where its own levels pointed to a narrower gap. So a place that symmetry doesn't fix is usually taken from those bands, and is only rough.", "Real 4f levels can lie within the gap, and absorb light below it.", "Coordinates of k are in the reciprocal axes of the conventional cell.", "The remaining notes are on the crystal's structure and ground state.", "Sm and Dy are calculated as trivalent, with their 4f electrons held in the core, so those moments and levels are left out. Their PAW files are pslibrary's, regenerated with an added f projector that was set by agreement with VASP.", "Sm's empty 4f level may really lie below the conduction band, and narrow the gap."], "structure": {"cell": {"a": 7.01, "b": 12.143, "c": 7.638, "beta": 107.83}, "sites": [["K", "2a", 0, 0, 0], ["K", "4g", 0, 0.3342, 0], ["Sm", "2d", 0, 0.5, 0.5], ["Dy", "4h", 0, 0.1668, 0.5], ["S", "4i", 0.2297, 0, 0.7054], ["S", "8j", 0.238, 0.3306, 0.7056]], "relaxed_in": "r²SCAN+rVV10", "starting_structure": "a calculated one from the Alexandria database"}, "values": {"band_gap_eV": 3.19, "gap_type": "indirect", "valence_top_at": "Γ", "conduction_bottom_at": "zone-boundary point k = (0, 1, 0)", "least_direct_gap_eV": 3.59, "least_direct_gap_at": "near k = (0, 0.89, 0)"}, "ground_state": {"method": "r²SCAN+rVV10", "program": "our DFT code", "energy_above_hull_meV_per_atom": 1, "band_gap_eV": 2.59, "magnetic_order_without_4f_moments": "none"}, "run_times": {"this_property": ["Our DFT code, HSE06 single point with band energies (12 atoms, 36 k-points, bands at 4 k-points): 2.2 min on 16 vCPUs (Intel Xeon)."]}}